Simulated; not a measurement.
{"formula": "Cr2N", "space_group": "P2_1/c", "property": "Bader charges", "method": {"name": "r²SCAN, with Bader's analysis of the density", "program": "our DFT code", "known_error": "In our tests on over 100 crystals, our DFT code's and VASP's mean charges of an element differed by 0.01 e in the median, and by about 0.3 e at most, in perchlorates, where our DFT code's match a calculation with all the electrons."}, "notes": ["A Bader charge is not an oxidation state: in a salt it's usually smaller, and in an alloy it also counts how the atoms share the space.", "Our own script averages the atoms' charges, and gives any maximum of the density on a bond between two like atoms of a non-metal or metalloid to those atoms.", "Electrons between the atoms, as in an electride, count as an atom's unless the density has a maximum there.", "The remaining notes are on the crystal's structure and ground state.", "r²SCAN can give a metal moments that are too large, or that the real one lacks, and can choose the wrong order.", "r²SCAN puts the magnetic metals Cr, Fe and Co too low in energy beside many of their compounds, so this crystal's energy above the hull may be too high."], "caution": "The crystal's structure or ground state is in some doubt; see the notes after the results.", "values": {"mean_charges_e": {"Cr": 0.82, "N": -1.65}, "mean_basin_volumes_Å3": {"Cr": 11.0, "N": 9.5}}, "structure": {"cell": {"a": 2.827, "b": 4.533, "c": 5.602, "beta": 118.8}, "sites": [["Cr", "4e", 0.3434, 0.2419, 0.3324], ["N", "2a", 0, 0, 0]], "relaxed_in": "r²SCAN", "starting_structure": "a calculated one from the Alexandria database"}, "ground_state": {"method": "r²SCAN", "program": "our DFT code", "energy_above_hull_meV_per_atom": 144, "magnetic_order": "antiferromagnetic"}, "notes_on_the_results": {"notes": ["The remaining notes are on the crystal's structure and ground state.", "The crystal's relaxation began in space group P4_2/mnm with 6 atoms in the primitive cell, and didn't keep that symmetry.", "Another structure of this formula, one built by analogy with a form of Mn₂N, in space group Pbcn, lies 17 meV per atom below the crystal.", "Another structure of this formula, a measured one (COD 4311894) in space group P-31m, lies 6 meV per atom below the crystal.", "The ground state's bands, in r²SCAN, touch or overlap only slightly, and that functional can close a real gap."]}, "run_times": {"this_property": ["Our DFT code, r²SCAN single point with Bader charges (12 atoms, 756 k-points, spin-polarised): 65 s on 16 vCPUs (AMD EPYC)."]}}